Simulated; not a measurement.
{"formula": "Tc2P3", "space_group": "C2/m", "property": "relaxed structure and formation energy", "method": {"name": "r²SCAN", "program": "dft", "known_error": "On compounds other than oxides and halides in our tests, it missed measured formation enthalpies by 0.06 eV per atom and volumes by 1.6% on average. Its competing phases and elements may have used any of our builds. Put on one zero, their energies agreed within 0.13 meV per atom in nine of ten, but about one magnetic run in fifty ended in another state."}, "notes": ["A learned potential took the relaxation's first steps, and DFT finished it. No distortion of lower symmetry was looked for, except any that an order of spins or orbitals brings, so the crystal may be unstable against one.", "The hull is built from a list of measured and predicted phases of these elements, in the same method. Most of those were relaxed by a learned potential and then loosely by DFT, which in a few left the potential's cell as it was.", "In our tests the cohesive energies of 22 transition metals missed by 0.4 eV per atom on average, and a compound carries its elements' errors in proportion.", "The density takes Tc's mass number as 98.", "The states at the Fermi level are averaged over about 0.1 eV.", "A label such as Tc1 counts that element's sites, in the structure's order.", "The formation energy is relative to hcp Tc and black P (measured enthalpies usually start from red P or else from white P, which lies higher).", "Our list of phases has no other structure of this formula, so none was compared.", "Technetium has no stable isotope, so this crystal is radioactive."], "structure": {"cell": {"a": 12.337, "b": 3.11, "c": 9.012, "beta": 123.94}, "sites": [["Tc", "4i", 0.1337, 0, 0.3548], ["Tc", "4i", 0.2498, 0, 0.1366], ["P", "4i", 0.0896, 0, 0.8228], ["P", "4i", 0.3895, 0, 0.4604], ["P", "4i", 0.402, 0, 0.8705]], "relaxed_in": "r²SCAN", "before_relaxation": {"source": "a calculated one from the Materials Project", "space_group": "C2/m", "cell": {"a": 12.333, "b": 3.108, "c": 9.007, "beta": 123.95}, "sites": [["Tc", "4i", 0.1333, 0, 0.3545], ["Tc", "4i", 0.2497, 0, 0.1368], ["P", "4i", 0.0899, 0, 0.8227], ["P", "4i", 0.3899, 0, 0.4607], ["P", "4i", 0.4021, 0, 0.8707]]}}, "values": {"formation_energy_eV_per_atom": -0.598, "energy_above_hull_meV_per_atom": 0, "cohesive_energy_eV_per_atom": 5.13, "band_gap_eV": 0.0, "states_at_fermi_level_per_eV_per_atom": 0.27, "unenhanced_sommerfeld_coefficient_mJ_per_K2_per_mol_of_atoms": 0.64, "density_g_per_cm3": 6.69, "volume_Å3_per_atom": 14.34, "magnetic_order": "none", "dimensions_of_bonding": 3, "is_polar": false, "nearest_neighbours_Å": {"P–P": 2.23, "Tc–P": 2.29}, "neighbours": {"Tc1": "6 P (5 at 2.29 to 2.41 and 1 at 2.74 Å) and 5 Tc (1 at 3.01, 2 at 3.02 and 2 at 3.11 Å) [TcP₆ octahedron, uneven bonds, angles 80 to 109°]", "Tc2": "6 P (3 at 2.38, 2 at 2.41 and 1 at 2.42 Å) and 5 Tc (2 at 2.91, 1 at 3.01 and 2 at 3.11 Å) [TcP₆ octahedron, angles 80 to 104°]", "P1": "4 Tc (1 at 2.29 and 3 at 2.38 Å)", "P2": "1 P at 2.40 Å and 4 Tc (2 at 2.41, 1 at 2.42 and 1 at 2.74 Å)", "P3": "1 P at 2.23 Å and 4 Tc (2 at 2.39 and 2 at 2.41 Å)"}, "lowest_mixture_of_other_formulas": [{"formula": "TcP", "space_group": "Pnma", "share_of_atoms": 0.533, "formation_energy_eV_per_atom": -0.633, "structure_is_by_analogy": true}, {"formula": "Tc2P5", "space_group": "P-1", "share_of_atoms": 0.467, "formation_energy_eV_per_atom": -0.546, "structure_is_by_analogy": true}], "energy_above_that_mixture_meV_per_atom": -6}, "notes_on_the_results": {"notes": ["Through its 6 P, each Tc shares a face with 1 Tc, edges with 4 Tc, and corners with 7 Tc (Tc–P–Tc 124 to 135°).", "The relaxed crystal is itself among the listed phases, one from the Materials Project, and the Materials Project or the COD lists a sample in its space group.", "No lower state came from starting with parallel or opposed spins.", "Its electrons could fill whole bands, but these overlap the next by at least 1.94 eV."]}, "run_times": {"relaxation_and_ground_state": ["r²SCAN single point, 4 runs (10 atoms): from 7 s (240 k-points, light settings) to 20 s (81 k-points, spin-polarised) on 4 vCPUs (AMD EPYC), summing to 49 s.", "r²SCAN single point, 9 runs: from 7 s (10 atoms, 240 k-points, spin-polarised, light settings) to 33 s (20 atoms, 120 k-points, spin-polarised, light settings) on 16 vCPUs, summing to 1.9 min.", "r²SCAN relaxation (10 atoms, 288 k-points, 8 steps): 12 s on 16 vCPUs (AMD EPYC).", "r²SCAN single point with band energies (10 atoms, 375 k-points, bands at 482 k-points): 18 s on 16 vCPUs (AMD EPYC).", "Together these used 42 vCPU-minutes."]}}